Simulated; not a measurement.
{"formula": "Ba2RhAg", "space_group": "P2_1/m", "property": "electric field gradients and quadrupole couplings", "method": {"name": "r²SCAN", "program": "dft", "known_error": "In our tests on 74 crystals, 83 quadrupole couplings of various elements lay typically 10% from the measured ones, and within 25% four times in five, though small ones can be far off."}, "notes": ["The gradients are for atoms at rest. Vzz is the tensor's principal value of largest size. A coupling is the size of eQVzz/h, for the isotope's tabulated quadrupole moment Q (Stone, IAEA, INDC(NDS)-0833, 2021). A site's number counts its element's sites in the structure's order."], "caution": "Some of these results are doubtful; see the notes after them.", "values": {"sites": {"Ba1": {"Vzz_1e21_V_per_m2": -4.25, "asymmetry": 0.84, "Vzz_axis": "along c", "isotope": "137Ba", "quadrupole_coupling_size_MHz": 24.3, "highest_NQR_line_MHz": 13.5}, "Ba2": {"Vzz_1e21_V_per_m2": -4.66, "asymmetry": 0.14, "Vzz_axis": "along c", "isotope": "137Ba", "quadrupole_coupling_size_MHz": 26.6, "highest_NQR_line_MHz": 13.3}, "Rh": {"Vzz_1e21_V_per_m2": 5.31, "asymmetry": 0.26}, "Ag": {"Vzz_1e21_V_per_m2": 10.1, "asymmetry": 0.7}}}, "structure": {"cell": {"a": 6.567, "b": 4.538, "c": 9.033, "beta": 110.61}, "sites": [["Ba", "2e", 0.2219, 0.25, 0.4467], ["Ba", "2e", 0.2285, 0.25, 0.9146], ["Rh", "2e", 0.626, 0.25, 0.281], ["Ag", "2e", 0.6415, 0.25, 0.7844]], "relaxed_in": "r²SCAN", "starting_structure": "a calculated one from the Alexandria database"}, "ground_state": {"method": "r²SCAN", "program": "dft", "energy_above_hull_meV_per_atom": 23, "magnetic_order": "none"}, "notes_on_the_results": {"notes": ["At Rh and Ag, a coarser mesh of k-points may change the gradient by up to a quarter, or by 0.04 × 10²¹ V/m² where it is small.", "Where the asymmetry is near 1, Vzz's sign and axis say little."]}, "run_times": {"this_property": ["r²SCAN single point with electric field gradients, 2 runs (8 atoms): 17 s (756 k-points) and 36 s (1,584 k-points) on 16 vCPUs (AMD EPYC)."]}}